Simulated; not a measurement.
{"formula": "Cd(NH3)2S", "space_group": "C2/c", "property": "effective masses", "method": {"name": "r²SCAN+rVV10 without spin–orbit coupling or phonons, as the bare bands' conductivity masses, averaged over each edge's carriers at 300 K", "program": "The DFT code and BoltzTraP2 26.3.1", "known_error": "In our tests against HSE06 with spin–orbit coupling, r²SCAN's mean masses were 8% off for the electrons of 12 semiconductors and 13% off for the holes of nine, which were mostly too light."}, "notes": ["A carrier's mass is the harmonic mean over directions.", "The distance to the next band is the least at one k-point, among the states within 0.1 eV of the edge.", "Coordinates of k are in the reciprocal axes of the conventional cell.", "The remaining notes are on the crystal's structure and ground state.", "The gap in r²SCAN+rVV10 is typically 20 to 30% too narrow, by our tests."], "structure": {"cell": {"a": 10.157, "b": 7.059, "c": 5.67, "beta": 81.79}, "sites": [["Cd", "4e", 0, 0.1641, 0.25], ["N", "8f", 0.1694, 0.387, 0.1828], ["H", "8f", 0.1269, 0.4818, 0.7152], ["H", "8f", 0.2031, 0.3841, 0.0058], ["H", "8f", 0.2476, 0.1253, 0.7343], ["S", "4e", 0, 0.8131, 0.25]], "relaxed_in": "r²SCAN+rVV10", "starting_structure": "a calculated one from the Alexandria database"}, "values": {"electron_mass_mₑ": 0.33, "electron_masses_by_direction_mₑ": {"along b": 0.29, "at 2° from the normal to the bc plane": 0.34, "at 2° from c": 0.36}, "electron_density_of_states_mass_mₑ": 0.32, "effective_density_of_conduction_states_at_300_K_per_cm3": 4.6e+18, "conduction_bottom_at": "Γ", "distance_to_the_next_conduction_band_eV": 1.01, "hole_mass_mₑ": 1.5, "hole_masses_by_direction_mₑ": {"along c": 0.6, "along b": 3.1, "normal to the bc plane": 19}, "hole_density_of_states_mass_mₑ": 6.7, "effective_density_of_valence_states_at_300_K_per_cm3": 4.3e+20, "valence_top_at": "near k = (0.44, 0.5, 0.46)", "distance_to_the_next_valence_band_eV": 0.0}, "ground_state": {"method": "r²SCAN+rVV10", "program": "dft", "energy_above_hull_meV_per_atom": 38, "magnetic_order": "none"}, "run_times": {"this_property": ["r²SCAN+rVV10 single point with band energies, 5 runs (20 atoms, 48 k-points): from 7 s (bands at 89 k-points) to 11 s (bands at 260 k-points) on 16 vCPUs (Intel Xeon), summing to 46 s.", "r²SCAN+rVV10 single point with band energies (20 atoms, 48 k-points, bands at 1 k-point): 10 s on 4 vCPUs (Intel Xeon).", "BoltzTraP2, band interpolation and Boltzmann transport (20 atoms, 3 bands, 593 irreducible k-points): 6 s on 4 vCPUs (AMD EPYC).", "Together these used 13 vCPU-minutes."]}}